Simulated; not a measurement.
{"formula": "BaAg5Cd", "space_group": "I-4m2", "property": "Bader charges", "method": {"name": "r²SCAN, with Bader's analysis of the density", "program": "our DFT code", "known_error": "In our tests on over 100 crystals, our DFT code's and VASP's mean charges of an element differed by 0.01 e in the median, and by about 0.3 e at most, in perchlorates, where our DFT code's match a calculation with all the electrons."}, "notes": ["Sites are numbered by element in the order of the structure's list, and are given only where an element's atoms differ by 0.05 e or more.", "A Bader charge is not an oxidation state: in a salt it's usually smaller, and in an alloy it also counts how the atoms share the space.", "Our own script averages the atoms' charges, and gives any maximum of the density on a bond between two like atoms of a non-metal or metalloid to those atoms.", "Electrons between the atoms, as in an electride, count as an atom's unless the density has a maximum there."], "caution": "The crystal's structure or ground state is in some doubt; see the notes after the results.", "structure": {"cell": {"a": 7.356, "c": 5.649}, "sites": [["Ba", "2a", 0, 0, 0], ["Ag", "2c", 0, 0.5, 0.25], ["Ag", "8g", 0.309, 0.309, 0], ["Cd", "2d", 0, 0.5, 0.75]], "relaxed_in": "r²SCAN", "starting_structure": "a calculated one, made by putting other elements into a structure from the Materials Project or the Crystallography Open Database and relaxing it with the learned potential PET-OMat"}, "values": {"mean_charges_e": {"Ba": 1.25, "Ag": -0.29, "Cd": 0.18}, "charges_of_unlike_sites_e": {"Ag1": -0.18, "Ag2": -0.31}, "mean_basin_volumes_Å3": {"Ba": 24.8, "Ag": 21.6, "Cd": 20.2}}, "ground_state": {"method": "r²SCAN", "program": "our DFT code", "energy_above_hull_meV_per_atom": 25, "magnetic_order": "none"}, "notes_on_the_results": {"notes": ["The remaining notes are on the crystal's structure and ground state.", "The crystal lies 25 meV per atom above another structure of this formula, one from Alexandria in space group Pnma."]}, "run_times": {"this_property": ["Our DFT code, r²SCAN single point with Bader charges (7 atoms, 9×9×9 k-mesh): 26 s on 4 vCPUs (Intel Xeon)."]}}